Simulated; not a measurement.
{"formula": "Na8AmSi6O18", "space_group": "R-3m", "property": "Bader charges", "method": {"name": "r²SCAN, with Bader's analysis of the density", "program": "our DFT code", "known_error": "In our tests on over 100 crystals, our DFT code's and VASP's mean charges of an element differed by 0.01 e in the median, and by about 0.3 e at most, in perchlorates, where our DFT code's match a calculation with all the electrons."}, "notes": ["Sites are numbered by element in the order of the structure's list, and are given only where an element's atoms differ by 0.05 e or more.", "A Bader charge is not an oxidation state: in a salt it's usually smaller, and in an alloy it also counts how the atoms share the space.", "Our own script averages the atoms' charges, and gives any maximum of the density on a bond between two like atoms of a non-metal or metalloid to those atoms.", "The values leave out spin–orbit coupling.", "The remaining notes are on the crystal's structure and ground state.", "Nearly all the compounds of Am from which the hull is built are copies of like elements' compounds, so a missing competing phase is likelier than usual.", "A partly filled 5f shell has several states in r²SCAN, and a calculation can end in one that is up to 0.1 eV per atom above the lowest, with another gap and another ranking of the magnetic orders. In our tests against measurement, r²SCAN bound trivalent americium too weakly, by about 0.8 eV for each Am atom, and tetravalent by 0.4. So it can make americium divalent where it really isn't.", "r²SCAN puts the filled 5f levels of americium too high and the empty ones too low, so the real gap may be much wider than r²SCAN's, as it was by 1.5 to 2 eV in our tests of three dioxides.", "With spin–orbit coupling a gap in r²SCAN is usually too narrow, so it needn't be nearer the real one than the gap without.", "r²SCAN can choose the wrong magnetic order, or give one to a crystal that really has none."], "caution": "The crystal's structure or ground state is in some doubt; see the notes after the results.", "structure": {"cell": {"a": 10.374, "c": 13.394}, "sites": [["Na", "6c", 0, 0, 0.2509], ["Na", "9d", 0.5, 0, 0.5], ["Na", "9e", 0.5, 0, 0], ["Am", "3a", 0, 0, 0], ["Si", "18h", 0.1513, 0.8487, 0.5661], ["O", "18g", 0.2529, 0, 0.5], ["O", "18h", 0.092, 0.908, 0.1099], ["O", "18h", 0.1158, 0.8842, 0.6742]], "relaxed_in": "r²SCAN", "starting_structure": "a guess, made by putting other elements into another crystal's structure, with its cell estimated from like compounds, by learned potentials and a fit to DFT's volumes"}, "values": {"mean_charges_e": {"Na": 0.89, "Am": 2.49, "Si": 3.32, "O": -1.64}, "charges_of_unlike_sites_e": {"O1": -1.72, "O2": -1.54, "O3": -1.66}, "mean_basin_volumes_Å3": {"Na": 8.5, "Am": 15.8, "Si": 2.8, "O": 17.4}}, "ground_state": {"method": "r²SCAN", "program": "our DFT code", "energy_above_hull_meV_per_atom": 14, "magnetic_order": "ferromagnetic", "kind_of_order_is_decided_in_this_method": false}, "notes_on_the_results": {"notes": ["The remaining notes are on the crystal's structure and ground state.", "The ground state's moments on americium are the spins alone, without the orbital moments that spin–orbit coupling brings. The real moments on americium, and their order, may be quite different, or they may vanish.", "The magnetic order is undecided, since the lowest states are too close to rank with confidence. The spins lie 7.5 Å or more apart and hardly couple, so they would be paramagnetic at all but the lowest temperatures."]}, "run_times": {"this_property": ["Our DFT code, r²SCAN single point with Bader charges (33 atoms, 128 k-points, spin-polarised): 46 s on 16 vCPUs (Intel Xeon)."]}}